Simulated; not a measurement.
{"pair": "V–Ir", "atomic_numbers": [23, 77], "series": ["Short-range repulsion between V and another atom", "Short-range repulsion between Ir and another atom"], "about": "The energy of two neutral atoms as they're pushed together, over that of the separate atoms in the same method. It sets how an ion scatters and slows in plasma etching, sputtering and implantation. Each value is that of the lowest electronic state found with the nuclei at rest. A real collision can be too fast to stay in that state, and can eject electrons, and in a solid the neighbours change the last few eV.", "method": "All-electron calculations in PySCF, spin-unrestricted, with scalar relativity (spin-free X2C), Gaussian nuclei, density fitting and no spin–orbit coupling. The basis is Dyall's uncontracted all-electron triple-zeta one, to which we added even-tempered diffuse functions, and d and f functions in its gaps. It has no counterpoise correction. Of the functionals, r²SCAN is the main one, and only ωB97M-V has a term for dispersion.", "search": "At each distance r²SCAN searched the spins and the numbers of filled σ, π, δ and φ orbitals, in the like double-zeta basis, with real orbitals and the symmetry C2v. It moved one electron at a time, tried the neighbouring distances' configurations and orbitals, and tried opposite spins on the two atoms. The other methods ranked up to twelve of its configurations within 2 eV of its lowest, in that basis. Its own lowest few and each of theirs were then run in the triple-zeta basis, where each method gives its lowest. They all start from r²SCAN's orbitals, so they can miss a state that it puts higher or lacks, as where Hartree–Fock would part the two spins further, or slide into another of the same symmetry. No solution's stability was tested, so one may be a saddle point, and too high. For each free atom, up to eight within 2 eV were run in every method. A d-block atom was also run from every high-spin filling of its s and d orbitals, and of their hybrids. Under about 100 eV, Hartree–Fock then made a like search of its own for the pair, and gives the lower of its two results. MP2 and CCSD(T) weren't run on that search's states.", "correlated_methods": "CCSD(T) is unrestricted MP2 in the triple-zeta basis, plus the difference between CCSD(T) and MP2 in the double-zeta one, without its highest empty orbitals. For the pair it's the lowest over the configurations that are lowest in r²SCAN, ωB97M-V or MP2. A run with an amplitude over 0.6 has broken down, and isn't counted, for the pair or for an atom. CCSD(T) also needs the same Hartree–Fock determinant in both bases. So under 100 eV it isn't given where a jump in the difference between their MP2 correlation energies suggests otherwise, as at about 0.2% of points. MP2 and CCSD(T) correlate the outer 44 of the 100 electrons, and are given only at distances where a gap still lies between those and the rest. In MP2 tests of four heavy pairs that freeze shallow shells, that raised the repulsion by up to 4% at 20 to 110 eV, and by up to 16% at a few eV.", "formulas": "ZBL, Kr–C and Molière aren't calculations of this pair. They're the general screened Coulomb formulas that simulators of sputtering and implantation use, with the last two on Firsov's screening length, as in SDTrimSP's manual (Mutzke et al., report IPP 2019-02).", "numerical_checks": "A sample of 89 pairs was searched again, about twice as widely. Atoms with open d shells are the hardest to search, and there is one such atom in 39 of those pairs, and two in 14. Of the sample's 1845 distances, the second search was over 0.05 eV lower at 5 (at worst by 0.08 eV, for Mg–La at 2.2 Å, or 4% of its energy of 2.11 eV), and the first at 4 (at worst by 0.12 eV, for Br–Zr at 2 Å, or 7.1% of its energy of -1.67 eV). At 24 test geometries of 12 pairs, a much finer grid, exact integrals on the same density, and dropping fewer nearly dependent functions each moved r²SCAN's repulsion by at most 0.004 eV, and at most 0.7%.", "lab_check": "This sort of pair hasn't been checked against measurements, which we have only for pairs of noble gases. Pairs of noble gases missed our check against 26 curves of 14 pairs, which were fitted to the scattering of fast beams between 1954 and 1974, and mostly come from one review (Leonas, Sov. Phys. Usp. 15, 266 (1973)). At the middles of those curves, from 0.4 to 78 eV, r²SCAN's closest approach is off by a mean 5.4% (the mark was 5%, the signed mean is +3.7% and the worst 13%), CCSD(T)'s by 5.4% and the ZBL formula's by 9.7%. In its changes between pairs, of a mean 0.61 Å, r²SCAN is off by 21% (the mark was a third), with the right sign in 219 of the 222 over 0.1 Å.", "doubts": ["CCSD(T) puts the free V atom's configuration that is lowest in r²SCAN 0.3 eV over another. So the two methods' curves end in unlike atoms, and r²SCAN's last few eV are less sure, as are the formulas' errors against them.", "All the methods lack spin–orbit coupling, which is strong in Ir. In rough tests of six pairs with W, Pt, Pb or Bi (smeared r²SCAN without spin, in the double-zeta basis), it raised the repulsion by 8 to 48% at 2 to 5 eV, and moved it by up to 5% near 35 eV, and by at most 0.6% over 200 eV. So the last few eV are probably too low, and the free atom's spin needn't be the real one's.", "Some of these results are doubtful; see the notes after them."], "free_atoms_in_r²SCAN": {"V": {"spin": 5, "highest_filled_level_eV": -2.8, "spin_in_other_methods": {"ωB97M-V": 3, "Hartree–Fock": 3, "CCSD(T)": 3}}, "Ir": {"spin": 3, "highest_filled_level_eV": -5.71}}, "energies_eV": [{"distance_Å": 0.3, "r²SCAN": 9852.8, "LDA": 9832.3, "PBE0": 9848.0, "ωB97M-V": 9852.3, "Hartree–Fock": 9859.0, "ZBL": 10681.2, "Kr–C": 9880.1, "Molière": 10564.1}, {"distance_Å": 0.35, "r²SCAN": 6574.3, "LDA": 6555.9, "PBE0": 6570.4, "ωB97M-V": 6573.8, "Hartree–Fock": 6582.5, "MP2": 6574.9, "ZBL": 7145.6, "Kr–C": 6580.2, "Molière": 7369.4}, {"distance_Å": 0.4, "r²SCAN": 4482.0, "LDA": 4466.8, "PBE0": 4479.3, "ωB97M-V": 4481.7, "Hartree–Fock": 4490.1, "MP2": 4478.2, "CCSD(T)": 4481.6, "ZBL": 4948.3, "Kr–C": 4526.6, "Molière": 5299.4}, {"distance_Å": 0.45, "r²SCAN": 3136.7, "LDA": 3124.6, "PBE0": 3134.9, "ωB97M-V": 3136.9, "Hartree–Fock": 3142.8, "MP2": 3132.7, "CCSD(T)": 3135.8, "ZBL": 3522.6, "Kr–C": 3196.5, "Molière": 3894.0}, {"distance_Å": 0.5, "r²SCAN": 2256.3, "LDA": 2246.1, "PBE0": 2254.8, "ωB97M-V": 2256.8, "Hartree–Fock": 2261.9, "MP2": 2252.3, "CCSD(T)": 2255.5, "ZBL": 2564.6, "Kr–C": 2306.6, "Molière": 2907.0}, {"distance_Å": 0.6, "r²SCAN": 1236.3, "LDA": 1228.3, "PBE0": 1235.7, "ωB97M-V": 1237.4, "Hartree–Fock": 1243.3, "MP2": 1232.8, "CCSD(T)": 1236.4, "ZBL": 1432.4, "Kr–C": 1265.2, "Molière": 1675.4}, {"distance_Å": 0.7, "r²SCAN": 689.7, "LDA": 683.2, "PBE0": 689.1, "ωB97M-V": 690.2, "Hartree–Fock": 695.6, "MP2": 685.7, "CCSD(T)": 688.8, "ZBL": 843.2, "Kr–C": 731.7, "Molière": 996.1}, {"distance_Å": 0.8, "r²SCAN": 389.5, "LDA": 384.5, "PBE0": 389.2, "ωB97M-V": 390.0, "Hartree–Fock": 394.9, "MP2": 385.8, "CCSD(T)": 388.8, "ZBL": 516.1, "Kr–C": 439.9, "Molière": 605.2}, {"distance_Å": 0.9, "r²SCAN": 225.4, "LDA": 221.3, "PBE0": 225.4, "ωB97M-V": 226.0, "Hartree–Fock": 231.1, "MP2": 222.0, "CCSD(T)": 225.1, "ZBL": 325.8, "Kr–C": 272.0, "Molière": 373.6}, {"distance_Å": 1.0, "r²SCAN": 132.6, "LDA": 128.9, "PBE0": 132.7, "ωB97M-V": 133.3, "Hartree–Fock": 138.8, "MP2": 129.1, "CCSD(T)": 132.5, "ZBL": 210.9, "Kr–C": 171.8, "Molière": 233.6}, {"distance_Å": 1.1, "r²SCAN": 77.98, "LDA": 74.5, "PBE0": 78.27, "ωB97M-V": 78.73, "Hartree–Fock": 84.78, "MP2": 74.2, "CCSD(T)": 78.0, "ZBL": 139.6, "Kr–C": 110.2, "Molière": 147.5}, {"distance_Å": 1.2, "r²SCAN": 44.69, "LDA": 41.27, "PBE0": 44.95, "ωB97M-V": 45.42, "Hartree–Fock": 51.64, "MP2": 40.99, "CCSD(T)": 44.88, "ZBL": 94.26, "Kr–C": 71.57, "Molière": 93.93}, {"distance_Å": 1.3, "r²SCAN": 24.03, "LDA": 20.82, "PBE0": 24.44, "ωB97M-V": 24.92, "Hartree–Fock": 31.39, "MP2": 20.5, "CCSD(T)": 24.14, "ZBL": 64.78, "Kr–C": 46.92, "Molière": 60.23}, {"distance_Å": 1.4, "r²SCAN": 11.58, "LDA": 8.499, "PBE0": 12.14, "ωB97M-V": 12.63, "Hartree–Fock": 19.33, "MP2": 7.853, "CCSD(T)": 11.69, "ZBL": 45.26, "Kr–C": 30.99, "Molière": 38.85}, {"distance_Å": 1.5, "r²SCAN": 4.196, "LDA": 1.24, "PBE0": 4.889, "ωB97M-V": 5.416, "Hartree–Fock": 12.21, "MP2": 0.392, "CCSD(T)": 4.32, "ZBL": 32.1, "Kr–C": 20.6, "Molière": 25.19}, {"distance_Å": 1.6, "r²SCAN": -0.063, "LDA": -2.984, "PBE0": 0.734, "ωB97M-V": 1.307, "Hartree–Fock": 7.813, "MP2": -2.999, "CCSD(T)": 0.148, "ZBL": 23.07, "Kr–C": 13.76, "Molière": 16.41}, {"distance_Å": 1.8, "r²SCAN": -3.596, "LDA": -6.392, "PBE0": -2.886, "ωB97M-V": -2.308, "Hartree–Fock": 3.576, "MP2": -6.051, "CCSD(T)": -3.419, "ZBL": 12.35, "Kr–C": 6.218, "Molière": 7.037}], "closest_approach": {"about": "The turning point of a head-on collision with that energy in the centre-of-mass frame, by interpolating each method's energies.", "values": [{"energy_eV": 1, "distance_Å": {"r²SCAN": 1.568, "LDA": 1.504, "PBE0": 1.591, "ωB97M-V": 1.611, "MP2": 1.488, "CCSD(T)": 1.574, "ZBL": 2.731, "Kr–C": 2.272, "Molière": 2.272}, "formulas'_errors_in_%_of_r²SCAN's_distance": {"ZBL": 74.1, "Kr–C": 44.9, "Molière": 44.9}, "of_the_methods_but_Hartree–Fock": {"spread_in_%_of_r²SCAN's_distance": 7.8, "against_ZBL": "all stop the atoms closer together"}}, {"energy_eV": 3, "distance_Å": {"r²SCAN": 1.523, "LDA": 1.47, "PBE0": 1.538, "ωB97M-V": 1.552, "MP2": 1.457, "CCSD(T)": 1.526, "ZBL": 2.303, "Kr–C": 1.987, "Molière": 2.004}, "formulas'_errors_in_%_of_r²SCAN's_distance": {"ZBL": 51.2, "Kr–C": 30.5, "Molière": 31.6}, "of_the_methods_but_Hartree–Fock": {"spread_in_%_of_r²SCAN's_distance": 6.2, "against_ZBL": "all stop the atoms closer together"}}, {"energy_eV": 10, "distance_Å": {"r²SCAN": 1.417, "LDA": 1.385, "PBE0": 1.424, "ωB97M-V": 1.43, "Hartree–Fock": 1.544, "MP2": 1.379, "CCSD(T)": 1.419, "ZBL": 1.871, "Kr–C": 1.68, "Molière": 1.717}, "formulas'_errors_in_%_of_r²SCAN's_distance": {"ZBL": 32.0, "Kr–C": 18.5, "Molière": 21.1}, "of_the_methods_but_Hartree–Fock": {"spread_in_%_of_r²SCAN's_distance": 3.6, "against_ZBL": "all stop the atoms closer together"}}, {"energy_eV": 30, "distance_Å": {"r²SCAN": 1.266, "LDA": 1.249, "PBE0": 1.268, "ωB97M-V": 1.27, "Hartree–Fock": 1.309, "MP2": 1.248, "CCSD(T)": 1.266, "ZBL": 1.52, "Kr–C": 1.408, "Molière": 1.46}, "formulas'_errors_in_%_of_r²SCAN's_distance": {"ZBL": 20.1, "Kr–C": 11.2, "Molière": 15.3}, "of_the_methods_but_Hartree–Fock": {"spread_in_%_of_r²SCAN's_distance": 1.8, "against_ZBL": "all stop the atoms closer together"}}, {"energy_eV": 100, "distance_Å": {"r²SCAN": 1.053, "LDA": 1.047, "PBE0": 1.054, "ωB97M-V": 1.055, "Hartree–Fock": 1.066, "MP2": 1.047, "CCSD(T)": 1.053, "ZBL": 1.185, "Kr–C": 1.122, "Molière": 1.186}, "formulas'_errors_in_%_of_r²SCAN's_distance": {"ZBL": 12.5, "Kr–C": 6.5, "Molière": 12.6}, "of_the_methods_but_Hartree–Fock": {"spread_in_%_of_r²SCAN's_distance": 0.8, "against_ZBL": "all stop the atoms closer together"}}, {"energy_eV": 300, "distance_Å": {"r²SCAN": 0.847, "LDA": 0.845, "PBE0": 0.847, "ωB97M-V": 0.848, "Hartree–Fock": 0.851, "MP2": 0.845, "CCSD(T)": 0.847, "ZBL": 0.919, "Kr–C": 0.879, "Molière": 0.946}, "formulas'_errors_in_%_of_r²SCAN's_distance": {"ZBL": 8.4, "Kr–C": 3.8, "Molière": 11.7}, "of_the_methods_but_Hartree–Fock": {"spread_in_%_of_r²SCAN's_distance": 0.4, "against_ZBL": "all stop the atoms closer together"}}, {"energy_eV": 1000, "distance_Å": {"r²SCAN": 0.636, "LDA": 0.635, "PBE0": 0.636, "ωB97M-V": 0.636, "Hartree–Fock": 0.637, "MP2": 0.635, "CCSD(T)": 0.636, "ZBL": 0.667, "Kr–C": 0.642, "Molière": 0.699}, "formulas'_errors_in_%_of_r²SCAN's_distance": {"ZBL": 4.8, "Kr–C": 0.9, "Molière": 9.9}, "of_the_methods_but_Hartree–Fock": {"spread_in_%_of_r²SCAN's_distance": 0.2, "against_ZBL": "all stop the atoms closer together"}}, {"energy_eV": 3000, "distance_Å": {"r²SCAN": 0.4566, "LDA": 0.456, "PBE0": 0.4565, "ωB97M-V": 0.4566, "Hartree–Fock": 0.4568, "MP2": 0.4564, "CCSD(T)": 0.4565, "ZBL": 0.4749, "Kr–C": 0.4595, "Molière": 0.4945}, "formulas'_errors_in_%_of_r²SCAN's_distance": {"ZBL": 4.0, "Kr–C": 0.6, "Molière": 8.3}, "of_the_methods_but_Hartree–Fock": {"spread_in_%_of_r²SCAN's_distance": 0.1, "against_ZBL": "all stop the atoms closer together"}}]}, "momentum_transfer_cross_section": {"about": "The classical scattering integral of 1 − cos θ over the impact area, at that energy in the centre-of-mass frame, by our own quadrature. A calculated curve counts only where it's positive, so the pair's attraction is left out. The nuclear stopping is the energy that the moving atom loses to one at rest, integrated over the impact area, and so is that area times half its loss in a head-on collision. It's for the elements' mean masses, and leaves out electronic stopping.", "values": [{"energy_eV": 100, "area_Å²": {"r²SCAN": 3.96, "LDA": 3.91, "PBE0": 3.96, "ωB97M-V": 3.97, "MP2": 3.91, "CCSD(T)": 3.97, "ZBL": 5.12, "Kr–C": 4.54, "Molière": 5.01}, "formulas'_errors_in_%_of_r²SCAN's_area": {"ZBL": 29.1, "Kr–C": 14.6, "Molière": 26.3}, "nuclear_stopping": {"V on Ir": {"energy_in_the_laboratory_eV": 127, "eV_Å²": {"r²SCAN": 166.0, "ZBL": 214.0}}, "Ir on V": {"energy_in_the_laboratory_eV": 477, "eV_Å²": {"r²SCAN": 627.0, "ZBL": 809.0}}}}, {"energy_eV": 300, "area_Å²": {"r²SCAN": 2.64, "LDA": 2.62, "PBE0": 2.64, "ωB97M-V": 2.64, "MP2": 2.62, "CCSD(T)": 2.64, "ZBL": 3.15, "Kr–C": 2.87, "Molière": 3.28}, "formulas'_errors_in_%_of_r²SCAN's_area": {"ZBL": 19.3, "Kr–C": 8.9, "Molière": 24.4}, "nuclear_stopping": {"V on Ir": {"energy_in_the_laboratory_eV": 380, "eV_Å²": {"r²SCAN": 332.0, "ZBL": 395.0}}, "Ir on V": {"energy_in_the_laboratory_eV": 1432, "eV_Å²": {"r²SCAN": 1250.0, "ZBL": 1490.0}}}}, {"energy_eV": 1000, "area_Å²": {"r²SCAN": 1.54, "LDA": 1.53, "PBE0": 1.54, "ωB97M-V": 1.54, "MP2": 1.53, "CCSD(T)": 1.54, "ZBL": 1.72, "Kr–C": 1.59, "Molière": 1.88}, "formulas'_errors_in_%_of_r²SCAN's_area": {"ZBL": 11.8, "Kr–C": 3.4, "Molière": 22.1}, "nuclear_stopping": {"V on Ir": {"energy_in_the_laboratory_eV": 1265, "eV_Å²": {"r²SCAN": 644.0, "ZBL": 720.0}}, "Ir on V": {"energy_in_the_laboratory_eV": 4773, "eV_Å²": {"r²SCAN": 2430.0, "ZBL": 2720.0}}}}, {"energy_eV": 3000, "area_Å²": {"r²SCAN": 0.839, "LDA": 0.836, "PBE0": 0.838, "ωB97M-V": 0.839, "MP2": 0.838, "CCSD(T)": 0.838, "ZBL": 0.908, "Kr–C": 0.847, "Molière": 0.999}, "formulas'_errors_in_%_of_r²SCAN's_area": {"ZBL": 8.3, "Kr–C": 1.0, "Molière": 19.1}, "nuclear_stopping": {"V on Ir": {"energy_in_the_laboratory_eV": 3795, "eV_Å²": {"r²SCAN": 1050.0, "ZBL": 1140.0}}, "Ir on V": {"energy_in_the_laboratory_eV": 14320, "eV_Å²": {"r²SCAN": 3980.0, "ZBL": 4310.0}}}}]}, "electronic_states": {"about": "In r²SCAN. The screening is the energy as a share of the bare nuclei's repulsion. The spin is the excess of electrons with one spin over those with the other, or 2S. Where S² is well over S(S + 1), the determinant mixes several spin states, and its spin needn't be the true ground state's. Other methods' spins are given where their lowest configuration's differs. A dipole is positive if the second atom's end is. The next configuration's energy is over the lowest's, and is given only where one that was run lies within 1 eV. It has to differ in its numbers of σ, π, δ or φ electrons, or of doubly filled orbitals.", "values": [{"distance_Å": 0.3, "screening": 0.116, "electrons": "35 σ, 42 π, 19 δ, 4 φ", "spin": 4, "S²": 6.02, "highest_filled_level_eV": -4.51, "dipole_D": -0.01, "next_configuration_eV": 0.27, "starts_tried": 19}, {"distance_Å": 0.35, "screening": 0.0902, "electrons": "35 σ, 41 π, 20 δ, 4 φ", "spin": 2, "S²": 2.01, "highest_filled_level_eV": -4.95, "dipole_D": 0.56, "spin_in_other_methods": {"ωB97M-V": 0, "Hartree–Fock": 0, "MP2": 0}, "next_configuration_eV": 0.09, "starts_tried": 21}, {"distance_Å": 0.4, "screening": 0.0703, "electrons": "36 σ, 40 π, 20 δ, 4 φ", "spin": 0, "S²": 0.0, "highest_filled_level_eV": -4.71, "dipole_D": -1.57, "starts_tried": 19}, {"distance_Å": 0.45, "screening": 0.0554, "electrons": "37 σ, 40 π, 19 δ, 4 φ", "spin": 2, "S²": 2.0, "highest_filled_level_eV": -3.25, "dipole_D": 1.47, "spin_in_other_methods": {"Hartree–Fock": 4}, "next_configuration_eV": 0.12, "starts_tried": 31}, {"distance_Å": 0.5, "screening": 0.0442, "electrons": "36 σ, 42 π, 18 δ, 4 φ", "spin": 4, "S²": 6.01, "highest_filled_level_eV": -3.4, "dipole_D": -1.36, "next_configuration_eV": 0.53, "starts_tried": 21}, {"distance_Å": 0.6, "screening": 0.0291, "electrons": "36 σ, 42 π, 18 δ, 4 φ", "spin": 4, "S²": 6.01, "highest_filled_level_eV": -2.82, "dipole_D": -0.82, "next_configuration_eV": 0.67, "starts_tried": 27}, {"distance_Å": 0.7, "screening": 0.0189, "electrons": "38 σ, 42 π, 16 δ, 4 φ", "spin": 2, "S²": 2.04, "highest_filled_level_eV": -4.22, "dipole_D": -2.68, "next_configuration_eV": 0.78, "starts_tried": 20}, {"distance_Å": 0.8, "screening": 0.0122, "electrons": "38 σ, 42 π, 16 δ, 4 φ", "spin": 2, "S²": 2.03, "highest_filled_level_eV": -4.02, "dipole_D": -2.3, "starts_tried": 18}, {"distance_Å": 0.9, "screening": 0.00796, "electrons": "38 σ, 42 π, 16 δ, 4 φ", "spin": 2, "S²": 2.03, "highest_filled_level_eV": -4.06, "dipole_D": -2.42, "starts_tried": 18}, {"distance_Å": 1.0, "screening": 0.0052, "electrons": "38 σ, 42 π, 16 δ, 4 φ", "spin": 2, "S²": 2.04, "highest_filled_level_eV": -4.11, "dipole_D": -2.64, "next_configuration_eV": 0.7, "starts_tried": 19}, {"distance_Å": 1.1, "screening": 0.00336, "electrons": "38 σ, 42 π, 16 δ, 4 φ", "spin": 2, "S²": 2.04, "highest_filled_level_eV": -4.08, "dipole_D": -2.72, "next_configuration_eV": 0.17, "starts_tried": 19}, {"distance_Å": 1.2, "screening": 0.0021, "electrons": "38 σ, 41 π, 17 δ, 4 φ", "spin": 2, "S²": 2.02, "highest_filled_level_eV": -3.19, "dipole_D": -3.02, "next_configuration_eV": 0.0, "starts_tried": 41}, {"distance_Å": 1.3, "screening": 0.00123, "electrons": "39 σ, 40 π, 17 δ, 4 φ", "spin": 2, "S²": 2.0, "highest_filled_level_eV": -3.41, "dipole_D": -0.09, "next_configuration_eV": 0.33, "starts_tried": 31}, {"distance_Å": 1.4, "screening": 0.000635, "electrons": "39 σ, 40 π, 17 δ, 4 φ", "spin": 2, "S²": 2.01, "highest_filled_level_eV": -3.53, "dipole_D": -0.29, "next_configuration_eV": 0.54, "starts_tried": 32}, {"distance_Å": 1.5, "screening": 0.000247, "electrons": "39 σ, 40 π, 17 δ, 4 φ", "spin": 2, "S²": 2.01, "highest_filled_level_eV": -3.64, "dipole_D": -0.45, "next_configuration_eV": 0.63, "starts_tried": 31}, {"distance_Å": 1.6, "screening": -3.95e-06, "electrons": "39 σ, 40 π, 17 δ, 4 φ", "spin": 2, "S²": 2.02, "highest_filled_level_eV": -3.75, "dipole_D": -0.69, "next_configuration_eV": 0.46, "starts_tried": 34}, {"distance_Å": 1.8, "screening": -0.000254, "electrons": "39 σ, 40 π, 17 δ, 4 φ", "spin": 2, "S²": 2.07, "highest_filled_level_eV": -3.8, "dipole_D": -1.87, "spin_in_other_methods": {"MP2": 0}, "next_configuration_eV": 0.72, "starts_tried": 32}]}, "convergence_with_the_basis": [{"distance_Å": 0.45, "r²SCAN_eV": {"double_zeta": 3173.8, "triple_zeta": 3136.7, "quadruple_zeta": 3133.4}, "triple_over_quadruple_in_%": 0.1}, {"distance_Å": 0.9, "r²SCAN_eV": {"double_zeta": 231.3, "triple_zeta": 225.4, "quadruple_zeta": 224.2}, "triple_over_quadruple_in_%": 0.6}, {"distance_Å": 1.3, "r²SCAN_eV": {"double_zeta": 24.66, "triple_zeta": 24.03, "quadruple_zeta": 23.88}, "triple_over_quadruple_in_%": 0.6}, {"distance_Å": 1.5, "r²SCAN_eV": {"double_zeta": 4.422, "triple_zeta": 4.196, "quadruple_zeta": 4.157}, "triple_over_quadruple_in_%": 0.9}], "against_VASP": {"about": "How close VASP's PAW files can come. These are other runs than those above: r²SCAN without spin and with Fermi smearing of 0.3 eV, for the pair and its atoms, so that both codes treat spin and occupations alike. The values are free energies. VASP had its PBE-made files, a cubic box of 11 Å and the stated cutoff. Its error is against PySCF with all electrons, and includes those of its frozen cores, its overlapping spheres, its cutoff and its box, and that of PySCF's basis. The box's reached 3.5% in tests with Cs, at 3 eV. VASP's error is given as a percentage only where the all-electron repulsion is over 3 eV. A null is a run that didn't converge or finish, as VASP's may not where its spheres overlap far.", "values": [{"distance_Å": 1.0, "all_electrons_eV": 129.6, "VASP_eV": {"V and Ir at 400 eV": 42.89, "V_pv and Ir at 400 eV": 91.46, "V_sv_GW and Ir_sv_GW at 900 eV": 160.0}, "error_in_%": {"V and Ir at 400 eV": -66.9, "V_pv and Ir at 400 eV": -29.4, "V_sv_GW and Ir_sv_GW at 900 eV": 23.5}}, {"distance_Å": 1.1, "all_electrons_eV": 74.57, "VASP_eV": {"V and Ir at 400 eV": 23.59, "V_pv and Ir at 400 eV": 53.16, "V_sv_GW and Ir_sv_GW at 900 eV": 91.36}, "error_in_%": {"V and Ir at 400 eV": -68.4, "V_pv and Ir at 400 eV": -28.7, "V_sv_GW and Ir_sv_GW at 900 eV": 22.5}}, {"distance_Å": 1.2, "all_electrons_eV": 41.18, "VASP_eV": {"V and Ir at 400 eV": 11.8, "V_pv and Ir at 400 eV": 30.45, "V_sv_GW and Ir_sv_GW at 900 eV": 49.33}, "error_in_%": {"V and Ir at 400 eV": -71.3, "V_pv and Ir at 400 eV": -26.0, "V_sv_GW and Ir_sv_GW at 900 eV": 19.8}}, {"distance_Å": 1.3, "all_electrons_eV": 20.81, "VASP_eV": {"V and Ir at 400 eV": 4.729, "V_pv and Ir at 400 eV": 16.81, "V_sv_GW and Ir_sv_GW at 900 eV": 24.23}, "error_in_%": {"V and Ir at 400 eV": -77.3, "V_pv and Ir at 400 eV": -19.2, "V_sv_GW and Ir_sv_GW at 900 eV": 16.4}}, {"distance_Å": 1.4, "all_electrons_eV": 8.492, "VASP_eV": {"V and Ir at 400 eV": 0.409, "V_pv and Ir at 400 eV": 7.815, "V_sv_GW and Ir_sv_GW at 900 eV": 9.707}, "error_in_%": {"V and Ir at 400 eV": -95.2, "V_pv and Ir at 400 eV": -8.0, "V_sv_GW and Ir_sv_GW at 900 eV": 14.3}}, {"distance_Å": 1.5, "all_electrons_eV": 1.176, "VASP_eV": {"V and Ir at 400 eV": -2.472, "V_pv and Ir at 400 eV": 1.675, "V_sv_GW and Ir_sv_GW at 900 eV": 1.555}}, {"distance_Å": 1.6, "all_electrons_eV": -3.05, "VASP_eV": {"V and Ir at 400 eV": -4.539, "V_pv and Ir at 400 eV": -2.309, "V_sv_GW and Ir_sv_GW at 900 eV": -2.931}}, {"distance_Å": 1.8, "all_electrons_eV": -6.513, "VASP_eV": {"V and Ir at 400 eV": -6.754, "V_pv and Ir at 400 eV": -6.083, "V_sv_GW and Ir_sv_GW at 900 eV": -6.486}}, {"distance_Å": 2.0, "all_electrons_eV": -6.899, "VASP_eV": {"V and Ir at 400 eV": -6.986, "V_pv and Ir at 400 eV": -6.734, "V_sv_GW and Ir_sv_GW at 900 eV": -6.886}}, {"distance_Å": 2.2, "all_electrons_eV": null, "VASP_eV": {"V and Ir at 400 eV": -6.2, "V_pv and Ir at 400 eV": -6.09, "V_sv_GW and Ir_sv_GW at 900 eV": -6.149}}]}, "notes_on_the_results": {"doubts": ["CCSD(T) gave no result at 0.35 Å, as it or its Hartree–Fock run didn't converge, or its frozen orbitals had no gap above them in the smaller basis.", "At 1.8 Å a coupled-cluster amplitude is over 0.25, so one determinant describes the pair poorly, and MP2 and CCSD(T) are less sure there.", "At 1.3, 1.4, 1.5, 1.6, 1.8 Å MP2 is over 1.5 eV and over 10% from CCSD(T), so its second order isn't enough there."]}, "run_times": ["a free atom's levels in PySCF, in r²SCAN and then Hartree–Fock, to choose its frozen core, 2 runs (1 atoms): 5 to 10 s each on 16 vCPUs (AMD EPYC).", "all-electron runs of a free atom in PySCF: a search of its configurations in r²SCAN, and then LDA, PBE0, ωB97M-V, Hartree–Fock, MP2 and CCSD(T), 2 runs (1 atoms): 179 to 357 s each on 16 vCPUs (AMD EPYC).", "all-electron runs of the pair at each distance in PySCF: a search of its configurations in r²SCAN, and then LDA, PBE0, ωB97M-V, Hartree–Fock, MP2 and CCSD(T) (2 atoms): 17,012 s on 32 vCPUs (Intel Xeon).", "a search of the pair's configurations, in all-electron Hartree–Fock in PySCF (2 atoms): 5,694 s on 16 vCPUs (AMD EPYC).", "all-electron runs of a free atom in PySCF, from each high-spin filling of its s and d orbitals: r²SCAN, LDA, PBE0, ωB97M-V, Hartree–Fock, MP2 and CCSD(T), 2 runs (1 atoms): 87 to 958 s each on 16 vCPUs (AMD EPYC, Intel Xeon).", "all-electron r²SCAN single points without spin in PySCF, of the pair and its atoms (2 atoms): 321 s on 16 vCPUs (AMD EPYC)."]}